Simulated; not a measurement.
{"formula": "TeSe2", "space_group": "R-3m", "property": "band gap under pressure", "method": {"name": "r²SCAN+rVV10, from cells of slightly less and more volume with the shape and atoms relaxed, at 0 K", "program": "dft", "known_error": "In our tests of r²SCAN on nine mostly stiff crystals without moments, the gap's dE/d ln V was on average 1.0 eV from the measured one and its dE/dP 7 meV per GPa, though a soft crystal's error per GPa can be many times that."}, "notes": ["Its molecules, chains or layers are only weakly bound to one another, so the modulus, and any slope per GPa, is rough.", "The remaining notes are on the crystal's structure and ground state.", "The ground state's two gaps alone don't show whether spin–orbit coupling has inverted the bands.", "With spin–orbit coupling a gap in r²SCAN+rVV10 is usually too narrow, unless the bands are inverted, so it needn't be nearer the real one than the gap without."], "caution": "Some of these results are doubtful; see the notes after them.", "values": {"gap_slope_with_pressure_meV_per_GPa": -95.9, "gap_slope_with_log_volume_eV": 2.54, "least_direct_gap_slope_with_log_volume_eV": 3.86, "hydrostatic_bulk_modulus_GPa": 26.5}, "structure": {"cell": {"a": 3.937, "c": 18.793}, "sites": [["Te", "3a", 0, 0, 0], ["Se", "6c", 0, 0, 0.2448]], "relaxed_in": "r²SCAN+rVV10", "starting_structure": "a calculated one from the Alexandria database"}, "ground_state": {"method": "r²SCAN+rVV10", "program": "dft", "energy_above_hull_meV_per_atom": 18, "band_gap_eV": 0.22, "band_gap_with_spin_orbit_eV": 0.1, "magnetic_order": "none"}, "notes_on_the_results": {"notes": ["With 1% less and more volume (steps of 0.01 in ln V), and the shape and atoms relaxed, the pressure changes by +0.28 and −0.25 GPa, which is a bulk modulus of 26.5 GPa. Each 1% of volume changes a by 0.16% and c by 0.68%.", "The r²SCAN+rVV10 gap changes by −25 meV when squeezed and by +25 meV when stretched, so dE/d ln V is 2.54 eV and dE/dP is −95.9 meV per GPa.", "The least direct gap changes by −39 meV when squeezed and by +38 meV when stretched, so its dE/d ln V is 3.86 eV and its dE/dP is −145.8 meV per GPa.", "Spin–orbit coupling more than halves the gap in r²SCAN+rVV10, so these values, which leave it out, may be far off.", "The remaining notes are on the crystal's structure and ground state.", "The crystal lies 18 meV per atom above another structure of this formula, one from the Materials Project in space group C2, whose strongest bonds, judged by their lengths, form chains.", "In r²SCAN+rVV10, a gap as narrow as this crystal's is often half the real one, or less."]}, "run_times": {"this_property": ["r²SCAN+rVV10 relaxation in a fixed cell, 5 runs (3 atoms, 500 k-points): from 7 s (1 step) to 21 s (4 steps) on 4 vCPUs (AMD EPYC), summing to 61 s.", "r²SCAN+rVV10 single point with band energies, 3 runs (3 atoms, 256 k-points, bands at 157 k-points): 6 s each on 4 vCPUs (AMD EPYC), summing to 18 s.", "Together these used 5.3 vCPU-minutes."]}}